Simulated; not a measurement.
{"formula": "Hf3Mn2Si4", "space_group": "C2/m", "property": "orbital make-up of the electronic states", "method": {"name": "r²SCAN, with Löwdin's projections of the states", "program": "our DFT code", "known_error": "In our tests on 61 crystals, our DFT code and VASP agreed within 0.05 eV on a centre and 1 point on a share nine times in ten, but another choice of orbitals often changes a share by 10 to 60% of itself, and typically moves a centre by 0.1 eV, or by 0.3 for an early metal's d and 0.7 for a metal's p."}, "notes": ["Our DFT code projects the states on free atoms' orbitals, made orthogonal by Löwdin's method, and our own script averages over energy, so counts and shares are approximate.", "A shell's centre is the mean energy of the middle 80% of its filled states, over all its element's atoms, and its marks are the means around their 10% and 90% points. Its count includes its share of the bonds, so a formally empty shell has one too.", "Energies are from the Fermi level, and states are counted down to −12 eV, or −17 for Hf 5d and Si 3p. A shell may have gaps between its marks, so its centre is a mean and needn't be a level. Weight in a distant band can pull a mark far out, and the centre too.", "Densities of states are of both spins, and are converged to about 5%, except beside narrow peaks and in dips. Those at the Fermi level are averaged over about 0.1 eV, so beside a steep edge they take in its tail.", "The rest of the states lies in shells that aren't named, such as most elements' outer s, or in no orbital, as between the atoms. Most metals' empty p shells aren't projected on, so their neighbours' counts and shares take in part of that weight.", "These states are calculated without spin–orbit coupling, which would split Hf 5d.", "The remaining notes are on the crystal's structure and ground state.", "r²SCAN can give a metal moments that are too large, or that the real one lacks, and can choose the wrong order."], "structure": {"cell": {"a": 10.296, "b": 3.837, "c": 7.654, "beta": 111.09}, "sites": [["Hf", "2a", 0, 0, 0], ["Hf", "4i", 0.3741, 0, 0.3051], ["Mn", "4i", 0.3131, 0, 0.6406], ["Si", "4i", 0.0773, 0, 0.4075], ["Si", "4i", 0.2865, 0, 0.9299]], "relaxed_in": "r²SCAN", "starting_structure": "a calculated one from the Alexandria database"}, "values": {"filled_shells": {"Hf 5d": {"electrons_per_atom": 3.3, "centre_eV": -2.97, "lower_mark_eV": -7.6, "upper_mark_eV": -0.7}, "Mn 3d": {"electrons_per_atom": 5.9, "centre_eV": -2.49, "lower_mark_eV": -4.5, "upper_mark_eV": -0.8}, "Si 3p": {"electrons_per_atom": 3.0, "centre_eV": -4.09, "lower_mark_eV": -7.5, "upper_mark_eV": -1.7}}, "states_at_the_fermi_level_per_eV_per_atom": 0.49, "mean_states_per_eV_per_atom_in_ranges_from_the_fermi_level": {"−1.5 to 0 eV": 0.53, "−0.3 to 0 eV": 0.36, "0 to 0.3 eV": 0.56, "0 to 1.5 eV": 0.6}, "shares_at_the_fermi_level_percent": {"Hf 5d": 41, "Mn 3d": 41, "Si 3p": 10, "the rest": 9}, "states_at_the_fermi_level_per_eV_per_atom_of_its_element": {"Hf 5d": 0.6, "Mn 3d": 0.89, "Si 3p": 0.11}}, "ground_state": {"method": "r²SCAN", "program": "our DFT code", "energy_above_hull_meV_per_atom": 110, "magnetic_order": "antiferromagnetic"}, "notes_on_the_results": {"notes": ["Within 1.5 eV of the Fermi level the density of states, per eV and atom and averaged over about 0.1 eV, is highest (0.73) at −1.35 eV. Within 1.5 eV of the Fermi level it is lowest (0.28) at −0.25 eV."]}, "run_times": {"this_property": ["Our DFT code, r²SCAN single point with density of states (18 atoms, 400 k-points, 2,268-point k-mesh for the density of states, spin-polarised): 5.5 min on 16 vCPUs (AMD EPYC)."]}}